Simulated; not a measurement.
{"material": "amorphous SiO₂/largely crystalline HfO₂ with an oxide layer of Sr", "family": "dipole layers between amorphous silica and largely crystalline hafnia", "design": {"dopant": "Sr", "codopant": null, "share": 50}, "added_cations_1e14_per_cm2": {"Sr": 7.26}, "method": "Learned potentials made this structure. NEP89 quenched the two films, and PET-MAD relaxed them, and then, with every mass set to 25 u, melted the middle of the stack at 5000 K, held it at 3200 K for 4.5 ps, cooled it to 1400 K in 9 ps and then to 100 K, and relaxed it. r²SCAN at 500 eV (PAW, Γ point, dipole correction) then relaxed it for up to 12 steps, towards 0.12 eV/Å. Atoms tagged 0 stayed where the potentials put them, and those tagged 2 moved as one body. The undoped stacks' and crystalline oxides' values were calculated beforehand in the DFT code, with the same PAW files. A threshold shift is the vacuum step of a blank, which is the same stack with a layer of HfO₂, less this stack's.", "check_against_measurements": "This method missed its check: for six elements, differences between mean shifts were 0.32 V off, where 0.25 was allowed and predicting no change gives 0.44. That supports a large change's direction, and not its size. The other quantities are unchecked. Measured with Sr alone, in other stacks: the most negative of five caps of unknown dose (Kirsch et al., Applied Physics Letters, 2008), whose shifts were 0.25 to 0.6 V in size (Sivasubramani et al., VLSI Symposium 2007).", "limits": "There is no silicon channel, gate metal or fixed charge, and the layer was put at the interface by hand. The potentials have no explicit long-range electrostatics. PET-MAD's energies favour large dipoles more than r²SCAN's do, so it probably exaggerates differences between layers. The slab's free faces can set its gap. The melt's height is fixed by an assumed volume for each oxide, which the added thickness mostly repeats.", "note": "This is one small glass. Its step scatters from glass to glass by 0.6 to 1.2 V, depending on the layer, so only the mean of many is a prediction. A state's shares are as the DFT code divides it among the atoms, and another division would give other shares.", "zero_of_the_shifts": "The blank only adds HfO₂ to HfO₂, which should shift nothing, yet its vacuum step lies 0.26 ± 0.05 V from that of the stack with no layer, for an unknown cause. So the zero of these shifts is unsure by about that much, and those from the blank were mostly more negative than the measured ones.", "threshold_shift_of_all_cells_V": {"mean": -1.185, "standard_error": 0.085, "cells": 127, "mean_from_the_stack_with_no_layer": -0.909}, "r2SCAN": {"vacuum_step_hafnia_less_silica_eV": -0.288, "slab_gap_eV": 4.28, "highest_filled_state_shares": {"O": 0.95, "Si": 0.0, "Hf": 0.04, "Sr": 0.0}, "lowest_empty_state_shares": {"O": 0.59, "Si": 0.08, "Hf": 0.15, "Sr": 0.18}, "threshold_shift_V": -1.05, "largest_force_left_eV_per_angstrom": 0.092, "dopants": {"Sr": {"effective_coordination_number": 4.93, "oxygen_bond_angstrom": 2.494, "share_of_its_oxygens_on_Si": 0.53, "share_of_its_oxygens_on_Hf": 0.59}}, "Si_O_Si_bridges": 42, "oxygens_on_one_Si": 12, "O_O_bonds": 0}, "structure_from_the_learned_potentials": {"cell_angstrom": [10.5, 10.5, 29.0], "elements": "O Si O O O O Si O O O Si O O O Si O O Si O Si O Si O O O Si O Si Si O Si Si O O O O Si O O O O O Si O O O O O Si Si Si Si O O O O O O O O Si O O Si Si Si O O Si O Si O Hf O O O Hf Hf Hf O O O Hf Hf O O O Hf Hf O O Hf O O O O Hf O O Hf Hf Hf O O O O O O Hf O Hf O O O O O Hf O Hf Hf O Hf O Hf O O O O O O Hf O Hf O O O O O Hf Hf O O O O Sr O Sr O O Sr O O O Sr Sr Sr O O Sr Sr", "tags": "1010111101100101101110101000101111011100001000010010101001000001011011002222222111221221121211111221122211222111212121212121212122112212121112111111111111111111", "positions_angstrom": [[0.259, 0.85, 12.375], [9.276, 6.598, 8.763], [10.266, 8.774, 11.932], [2.996, 5.014, 5.046], [7.17, 1.222, 11.376], [7.427, 4.786, 11.81], [1.197, 2.168, 12.529], [6.28, 9.55, 12.578], [1.563, 6.036, 6.777], [8.74, 6.389, 10.224], [10.446, 7.551, 13.08], [9.256, 2.443, 7.331], [2.486, 1.594, 8.77], [4.414, 8.283, 10.952], [8.118, 1.306, 7.22], [9.222, 0.082, 10.248], [3.721, 0.792, 10.997], [5.619, 5.34, 8.317], [5.168, 1.362, 13.119], [2.788, 0.374, 9.776], [0.732, 3.29, 13.569], [3.418, 9.474, 7.3], [3.3, 9.83, 13.211], [8.483, 7.932, 8.245], [2.273, 9.944, 16.247], [4.455, 5.193, 5.749], [5.246, 6.572, 5.387], [1.819, 4.564, 6.114], [5.92, 8.61, 11.219], [4.248, 5.209, 7.407], [2.663, 0.836, 16.861], [0.796, 4.008, 10.192], [1.603, 0.958, 18.13], [1.669, 5.305, 10.506], [0.328, 7.123, 8.71], [4.897, 5.14, 12.569], [10.477, 10.232, 11.221], [1.375, 10.146, 10.304], [0.644, 3.569, 8.618], [4.739, 2.2, 7.463], [10.146, 8.079, 6.335], [4.772, 8.794, 6.724], [8.9, 5.338, 11.442], [6.522, 4.073, 7.798], [7.016, 1.912, 6.186], [3.622, 9.763, 8.903], [6.17, 6.789, 7.845], [6.756, 9.487, 10.067], [5.922, 2.996, 6.707], [5.887, 7.631, 6.472], [7.598, 0.393, 10.035], [8.675, 8.676, 6.819], [1.527, 7.243, 13.092], [8.685, 10.321, 6.868], [9.796, 4.122, 10.868], [0.257, 4.085, 6.01], [2.465, 3.141, 6.635], [2.721, 1.929, 13.086], [2.119, 8.528, 7.153], [7.323, 1.287, 8.634], [10.026, 3.853, 7.464], [3.101, 0.407, 6.567], [5.366, 3.873, 5.447], [6.012, 5.605, 11.518], [0.922, 7.451, 7.216], [6.64, 0.661, 12.824], [7.539, 0.797, 14.122], [9.201, 5.213, 7.864], [3.723, 0.704, 12.629], [5.523, 5.34, 9.938], [3.167, 1.871, 7.315], [7.318, 8.254, 5.981], [9.709, 2.376, 22.424], [8.354, 9.38, 23.885], [3.104, 5.876, 23.895], [8.354, 5.876, 23.886], [9.722, 5.875, 22.418], [7.052, 4.124, 23.524], [9.722, 9.378, 22.416], [6.112, 3.004, 16.685], [3.985, 0.727, 17.956], [7.14, 5.714, 19.419], [1.807, 7.626, 23.525], [7.059, 7.627, 23.516], [1.891, 5.966, 19.298], [8.296, 0.64, 21.934], [5.904, 2.378, 23.953], [0.17, 2.492, 18.467], [8.328, 4.233, 19.82], [3.046, 4.119, 21.944], [6.627, 8.163, 18.828], [1.799, 0.628, 23.532], [0.159, 2.077, 16.357], [4.281, 9.428, 20.114], [6.969, 2.663, 19.655], [1.495, 4.021, 17.667], [5.302, 9.36, 18.112], [0.652, 2.376, 23.954], [5.575, 4.124, 22.14], [5.425, 2.388, 18.434], [2.931, 4.183, 19.83], [4.47, 5.877, 22.422], [0.326, 4.124, 22.141], [5.914, 5.882, 23.944], [9.298, 0.896, 18.168], [9.496, 2.341, 20.299], [3.058, 7.629, 21.94], [5.574, 0.63, 22.14], [4.457, 2.378, 22.431], [1.678, 2.53, 19.976], [2.766, 0.623, 19.854], [4.148, 5.898, 20.405], [5.915, 9.375, 23.946], [6.489, 0.456, 18.527], [5.584, 7.628, 22.128], [9.742, 7.912, 14.506], [7.052, 0.629, 23.523], [9.181, 3.821, 18.091], [4.469, 9.378, 22.424], [8.324, 7.445, 19.675], [3.095, 2.379, 23.913], [3.003, 7.605, 19.856], [8.296, 4.118, 21.936], [1.207, 3.493, 15.596], [0.662, 5.88, 23.948], [1.787, 9.283, 19.731], [3.103, 9.38, 23.896], [4.208, 2.268, 20.237], [0.326, 0.631, 22.141], [3.044, 0.64, 21.945], [2.344, 5.868, 17.259], [3.722, 7.386, 17.929], [1.801, 4.124, 23.531], [8.346, 2.378, 23.904], [10.159, 4.755, 15.578], [0.336, 7.627, 22.131], [7.592, 6.478, 15.787], [8.309, 7.629, 21.931], [8.155, 0.754, 19.738], [9.514, 6.521, 16.091], [9.038, 9.402, 20.157], [0.662, 9.374, 23.947], [2.845, 4.981, 15.428], [9.526, 5.86, 20.361], [5.921, 6.034, 17.503], [9.262, 7.419, 17.915], [8.358, 2.398, 15.983], [2.914, 2.121, 15.935], [5.391, 8.883, 16.23], [0.292, 9.352, 17.782], [1.1, 7.121, 16.539], [1.44, 2.761, 11.037], [9.647, 6.195, 12.593], [3.11, 8.318, 14.908], [7.217, 8.623, 14.693], [2.244, 7.697, 10.589], [4.203, 4.128, 18.299], [6.572, 7.163, 11.68], [4.73, 3.279, 14.752], [2.5, 5.059, 12.763]]}, "structure_after_r2SCAN": {"cell_angstrom": [10.5, 10.5, 29.0], "elements": "O Si O O O O Si O O O Si O O O Si O O Si O Si O Si O O O Si O Si Si O Si Si O O O O Si O O O O O Si O O O O O Si Si Si Si O O O O O O O O Si O O Si Si Si O O Si O Si O Hf O O O Hf Hf Hf O O O Hf Hf O O O Hf Hf O O Hf O O O O Hf O O Hf Hf Hf O O O O O O Hf O Hf O O O O O Hf O Hf Hf O Hf O Hf O O O O O O Hf O Hf O O O O O Hf Hf O O O O Sr O Sr O O Sr O O O Sr Sr Sr O O Sr Sr", "tags": "1010111101100101101110101000101111011100001000010010101001000001011011002222222111221221121211111221122211222111212121212121212122112212121112111111111111111111", "positions_angstrom": [[0.225, 0.828, 12.322], [9.276, 6.598, 8.763], [10.24, 8.75, 11.843], [2.996, 5.014, 5.046], [7.155, 1.206, 11.346], [7.411, 4.768, 11.807], [1.182, 2.134, 12.47], [6.249, 9.532, 12.509], [1.563, 6.036, 6.777], [8.711, 6.365, 10.203], [10.413, 7.552, 13.011], [9.256, 2.443, 7.331], [2.486, 1.594, 8.77], [4.442, 8.219, 10.839], [8.118, 1.306, 7.22], [9.219, 0.079, 10.185], [3.738, 0.791, 10.958], [5.619, 5.34, 8.317], [5.141, 1.322, 13.084], [2.782, 0.37, 9.763], [0.721, 3.285, 13.468], [3.418, 9.474, 7.3], [3.3, 9.741, 13.085], [8.483, 7.932, 8.245], [2.124, 9.92, 16.037], [4.455, 5.193, 5.749], [5.246, 6.572, 5.387], [1.819, 4.564, 6.114], [5.929, 8.582, 11.161], [4.248, 5.209, 7.407], [2.555, 0.78, 16.699], [0.783, 3.996, 10.187], [1.495, 0.898, 17.962], [1.639, 5.303, 10.488], [0.328, 7.123, 8.71], [4.867, 5.158, 12.54], [10.46, 10.218, 11.166], [1.367, 10.14, 10.266], [0.644, 3.569, 8.618], [4.739, 2.2, 7.463], [10.146, 8.079, 6.335], [4.772, 8.794, 6.724], [8.883, 5.308, 11.418], [6.522, 4.073, 7.798], [7.016, 1.912, 6.186], [3.622, 9.763, 8.903], [6.17, 6.789, 7.845], [6.772, 9.467, 10.022], [5.922, 2.996, 6.707], [5.887, 7.631, 6.472], [7.594, 0.38, 10.014], [8.675, 8.676, 6.819], [1.494, 7.253, 13.033], [8.685, 10.321, 6.868], [9.772, 4.091, 10.836], [0.257, 4.085, 6.01], [2.465, 3.141, 6.635], [2.687, 1.851, 13.039], [2.119, 8.528, 7.153], [7.323, 1.287, 8.634], [10.026, 3.853, 7.464], [3.101, 0.407, 6.567], [5.366, 3.873, 5.447], [6.007, 5.603, 11.51], [0.922, 7.451, 7.216], [6.612, 0.631, 12.778], [7.523, 0.747, 14.063], [9.201, 5.213, 7.864], [3.71, 0.65, 12.585], [5.525, 5.331, 9.928], [3.167, 1.871, 7.315], [7.318, 8.254, 5.981], [9.58, 2.31, 22.237], [8.225, 9.314, 23.698], [2.974, 5.81, 23.707], [8.225, 5.809, 23.699], [9.593, 5.809, 22.23], [6.924, 4.057, 23.336], [9.593, 9.311, 22.229], [6.03, 2.974, 16.546], [3.875, 0.646, 17.774], [7.022, 5.652, 19.229], [1.678, 7.559, 23.337], [6.93, 7.56, 23.329], [1.771, 5.93, 19.135], [8.166, 0.574, 21.747], [5.775, 2.312, 23.765], [0.051, 2.425, 18.312], [8.206, 4.176, 19.641], [2.917, 4.052, 21.756], [6.521, 8.086, 18.62], [1.67, 0.562, 23.344], [0.065, 2.022, 16.198], [4.174, 9.346, 19.932], [6.859, 2.599, 19.471], [1.393, 3.972, 17.544], [5.183, 9.286, 17.962], [0.523, 2.31, 23.767], [5.446, 4.058, 21.952], [5.319, 2.31, 18.27], [2.813, 4.116, 19.641], [4.341, 5.81, 22.235], [0.197, 4.057, 21.954], [5.785, 5.815, 23.757], [9.177, 0.833, 17.979], [9.378, 2.271, 20.11], [2.929, 7.562, 21.753], [5.444, 0.564, 21.953], [4.328, 2.311, 22.244], [1.559, 2.458, 19.822], [2.646, 0.568, 19.681], [4.025, 5.832, 20.209], [5.786, 9.308, 23.759], [6.364, 0.382, 18.375], [5.456, 7.562, 21.941], [9.668, 7.917, 14.409], [6.923, 0.563, 23.336], [9.085, 3.775, 17.918], [4.34, 9.312, 22.237], [8.208, 7.381, 19.503], [2.966, 2.313, 23.725], [2.893, 7.549, 19.692], [8.167, 4.051, 21.748], [1.121, 3.451, 15.504], [0.533, 5.814, 23.761], [1.686, 9.23, 19.537], [2.974, 9.313, 23.709], [4.095, 2.207, 20.044], [0.197, 0.564, 21.954], [2.916, 0.574, 21.758], [2.242, 5.838, 17.119], [3.606, 7.34, 17.737], [1.672, 4.057, 23.343], [8.217, 2.312, 23.716], [10.04, 4.682, 15.432], [0.207, 7.561, 21.944], [7.502, 6.407, 15.604], [8.18, 7.562, 21.743], [8.042, 0.689, 19.55], [9.416, 6.455, 15.942], [8.932, 9.336, 19.967], [0.533, 9.307, 23.76], [2.774, 4.948, 15.306], [9.404, 5.797, 20.168], [5.801, 5.956, 17.318], [9.148, 7.369, 17.74], [8.286, 2.478, 15.792], [2.82, 2.089, 15.811], [5.277, 8.832, 16.068], [0.176, 9.302, 17.599], [0.995, 7.064, 16.372], [1.431, 2.727, 10.984], [9.66, 6.167, 12.539], [3.091, 8.262, 14.839], [7.16, 8.611, 14.634], [2.24, 7.702, 10.596], [4.093, 4.062, 18.116], [6.584, 7.151, 11.657], [4.641, 3.26, 14.668], [2.465, 5.067, 12.742]]}, "run_times": ["melt and quench of 2 cells with the learned potential PET-MAD, 64 runs (160 atoms): 2,060 to 5,392 s each on 4 vCPUs (AMD EPYC, Intel Xeon).", "r²SCAN relaxation, 127 runs (160 atoms): 83 to 706 s each on 16 vCPUs (AMD EPYC, Intel Xeon).", "HSE06 single point, 4 runs (160 atoms): 406 to 810 s each on 16 vCPUs (AMD EPYC, Intel Xeon)."]}